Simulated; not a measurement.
{"formula": "NiZrF6", "space_group": "Fm-3m", "property": "altermagnetism and spin splitting", "method": {"name": "r²SCAN+U (U = 2.4 eV on Ni)", "program": "dft", "known_error": "Its classing of a given order agreed with a second analysis for all 137 antiferromagnets in our tests, so it is as sure as the calculated order and structure."}, "notes": ["In the calculated order, spins are opposed in half of the Ni–Ni pairs at 5.66 Å and in all at 8.01 Å. The real crystal's pattern can be another.", "The remaining notes are on the crystal's structure and ground state.", "In our tests on five chlorides and bromides, the gap in r²SCAN with a U was up to 1.5 eV too narrow. We have tested no fluoride, whose gap may be several eV too narrow.", "r²SCAN+U can choose the wrong magnetic order, or give one to a crystal that really has none."], "values": {"is_altermagnet": false, "largest_spin_moment_within_a_sphere_μB": 1.77}, "structure": {"cell": {"a": 8.011}, "sites": [["Ni", "4a", 0, 0, 0], ["Zr", "4b", 0.5, 0.5, 0.5], ["F", "24e", 0.249, 0, 0]], "relaxed_in": "r²SCAN+U (U = 2.4 eV on Ni)", "starting_structure": "a calculated one from the Materials Project"}, "ground_state": {"method": "r²SCAN+U", "program": "dft", "energy_above_hull_meV_per_atom": 23, "magnetic_order": "antiferromagnetic"}, "notes_on_the_results": {"notes": ["It isn't an altermagnet, since a translation takes one spin's atoms to the other's, which makes the two spins' bands the same at every k-point. None of the orders that were searched is one."]}}